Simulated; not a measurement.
{"formula": "Ag3P11", "space_group": "Cm", "property": "self-trapping of a carrier as a small polaron", "of": {"carrier": "electron"}, "method": {"name": "r²SCAN supercell at one k-point, searched from several distortions in PBEsol, with the carrier's self-interaction avoided by taking its energy from an orbital of the distorted, neutral cell and its forces from a run with a twentieth of it, and corrected for the cell's size", "program": "VASP 6.6.1, with our DFT code for the permittivities, and pydefect 0.10.1 for the correction", "known_error": "In 34 cases in oxides and halides, of which only three were free holes, it agreed with measurement on whether a carrier traps itself."}, "notes": ["A starting distortion around a single atom was calculated for Ag, and for no other element."], "values": {"trapping_energy_eV": 0.0}, "structure": {"cell": {"a": 13.049, "b": 7.587, "c": 6.637, "beta": 118.92}, "sites": [["Ag", "2a", 0, 0, 0], ["Ag", "2a", 0.2921, 0, 0.0269], ["Ag", "2a", 0.589, 0, 0.7982], ["P", "2a", 0.0832, 0, 0.7245], ["P", "2a", 0.4917, 0, 0.0485], ["P", "2a", 0.8104, 0, 0.0399], ["P", "4b", 0.0209, 0.2443, 0.5272], ["P", "4b", 0.0802, 0.2713, 0.2622], ["P", "4b", 0.2627, 0.3507, 0.498], ["P", "4b", 0.3333, 0.2775, 0.2676]], "relaxed_in": "r²SCAN", "starting_structure": "a measured one from the Crystallography Open Database"}, "ground_state": {"method": "r²SCAN", "program": "our DFT code", "energy_above_hull_meV_per_atom": 0, "magnetic_order": "none"}, "notes_on_the_results": {"notes": ["The supercell has 56 atoms, and its images lie 10.1 Å apart. In that cell, at one mean-value k-point, away from Γ, VASP relaxed three starting distortions with PBEsol, and then with r²SCAN the lowest that stayed localised and the likeliest that didn't. In r²SCAN, at that k-point, the undistorted cell's lowest empty orbital is 81% on P and 19% on Ag, counting only what lies within spheres about the atoms, which would miss much of it if it is s-like. The electron's level is the energy of the lowest empty orbital of the distorted, neutral cell.", "A localised electron is only metastable, and costs 0.17 eV more than a free one at the conduction-band bottom. So the trapping energy is given as 0. Its level lies 0.42 eV below that edge, and the distortion costs 0.59 eV.", "The carrier is shared by two P that were already bonded, and hold 28% of its orbital each. Their bond lengthens from 2.26 to 2.83 Å.", "These energies already include pydefect's correction for the cell's small size, mostly for the ions' polarisation beyond it. It lowers the electron's energy by 0.01 eV and deepens its level by 0.01 eV, but those parts depend on the supercell, and only the totals belong to the crystal. The correction uses a high-frequency permittivity of 10.0 to 10.9 by axis, and a static permittivity of 10.5 to 11.4 by axis.", "The remaining notes are on the crystal's structure and ground state.", "At its size, the gap in r²SCAN is typically 20 to 40% too narrow, by our tests, and can be under half the real one."]}, "run_times": {"this_property": ["Our DFT code, r²SCAN single point (14 atoms, 30 k-points): 5 s on 4 vCPUs (AMD EPYC).", "Our DFT code, r²SCAN DFPT Γ-point phonons, permittivity and Born charges with their ground state (14 atoms, 75 k-points, further k-points of its own for the field's response): 99 s on 16 vCPUs (AMD EPYC).", "pydefect, finite-size charge corrections, 2 runs: 4 to 5 s each on 4 vCPUs (AMD EPYC)."]}}